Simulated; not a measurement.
{"formula": "SrMg3Cu", "space_group": "Pm-3m", "property": "magnetic ground state among collinear orders", "method": {"name": "r²SCAN", "program": "dft", "known_error": "On metals with no moment on V to Ni or in an f shell in our tests, it told rightly whether a magnet has a net moment or is an antiferromagnet in 4 of 7, gave moments to 7 of 18 that have no magnetic order, and made weak magnets' moments several times too large. Its competing phases and elements may have used any of our builds. Put on one zero, their energies agreed within 0.13 meV per atom in nine of ten, but about one magnetic run in fifty ended in another state."}, "notes": ["The moments are spins alone, and a site's is that within a sphere whose radius is about 0.4 of its atom's shortest bond.", "The polarisation is averaged over about 0.1 eV.", "r²SCAN can give a metal moments that are too large, or that the real one lacks, and can choose the wrong order."], "caution": "Some of these results are doubtful; see the notes after them.", "structure": {"cell": {"a": 5.05}, "sites": [["Sr", "1a", 0, 0, 0], ["Mg", "3c", 0, 0.5, 0.5], ["Cu", "1b", 0.5, 0.5, 0.5]], "relaxed_in": "r²SCAN", "starting_structure": "a calculated one from the Alexandria database"}, "values": {"magnetic_order": "ferromagnetic", "kind_of_order_is_decided_in_this_method": true, "net_moment_μB_per_formula_unit": 0.67, "magnetisation_T": 0.06, "site_moments_μB": {"Sr": 0.14, "Cu": 0.03}, "spin_polarisation_at_fermi_level_percent": 36, "list_of_orders": [{"order": "parallel spins", "energy_meV_per_magnetic_atom": 0}, {"order": "no moments", "energy_meV_per_magnetic_atom": 45}]}, "ground_state": {"method": "r²SCAN", "program": "dft", "energy_above_hull_meV_per_atom": 99}, "notes_on_the_results": {"notes": ["By their coarse meshes of k-points, the list's energies can be several meV off.", "This is the lowest state found from six collinear starts. The list's distances and energies, per Sr, are from rougher runs with fewer k-points, on the structure relaxed from parallel spins. With the full k-points, and relaxed only where that promised a gain, the best other state lies 13.9 meV per Sr higher. Most of the moment lies outside the spheres of the atoms that count as magnetic, so these energies aren't couplings between those atoms' spins."]}}